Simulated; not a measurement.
{"material": "Cd(0001) on Si-ended La₂SiO₅(010) (X1 oxyorthosilicate structure)", "family": "metal films on oxides and halides", "design": {"metal": "Cd(0001)", "substrate": "La2SiO5(010):Si"}, "interface": "Cd(0001) on Si-ended La₂SiO₅(010) (X1 oxyorthosilicate structure)", "metal_structure": "hcp", "model": "A clean film on a clean face, at 0 K. It is strained to a common cell with at least six of its atoms to a layer, and never to a smaller one or a multiple of that, even where the two lattices match, so it usually meets the face at many different sites. The work of adhesion is the work to part them, or twice the metal's surface energy if that is less. The contact angle follows from it by the Young–Dupré equation.", "method": "r²SCAN+rVV10 with PAW at 450 eV, in the DFT code. The learned potential PET-MAD searched for the face's reconstruction and the film's placing, and DFT relaxed the lowest that it found, with the ceramic's lower half held and the film's outer layers rigid. There is no dipole correction. Each material's crystal and surface energy, and an insulator's band edges, were calculated once beforehand, and aren't among this design's timed runs.", "check_against_measurements": {"summary": "The work of adhesion was compared with published wetting, mostly read at second hand (Harding 1970, Ogino 1973, Li 1992, Gladkikh 2015, and others). Nearly all is of liquid drops, whose works were divided by 0.78, the median ratio of the liquids' measured tensions to the calculated surface energies. On 46 pairs, changes were 0.73 J/m² off, against 0.84 for predicting none, but changes of substrate alone were no better than predicting none, and Fe, Co and Ni on silica came out about 1 J/m² too low. So the least change is supported only for a change of metal. A single contact angle, fitted to all pairs, does better, at 0.60. Pairs that reacted in the laboratory were left out, though some are allowed here, such as Ti on MgO. The angle was not scored, and the height and the barrier are unchecked. Three pairs that were found later, on Y₂O₃ and BaTiO₃, were missed by 0.4 to 0.6 J/m², and leave those figures nearly as they are. Only 16 of the listed crystals were compared, so the rest are unchecked, as are films of Sb, Bi and compounds.", "properties": {"work of adhesion": {"bar": "missed, with an error in a change of 0.73 J/m² where at most 0.45 was allowed, and 73% of signs right where 80% were needed", "least_change_taken_as_resolved": "0.8 J/m²"}}, "failed": {"a work of adhesion's change between two substrates": "an error in a change of 0.68 J/m², against a bar of 0.45 and 0.60 for predicting no change"}}, "known_limit": "The work to part is the strained film's, while the metal's surface energy is the unstrained one. The contact angle, the cap on the work of adhesion and any interface energy therefore mix the two, and may be biased where the strain changes the film's area by over 5%, as it does in this cell. The size of that bias wasn't calculated.", "warnings": ["This face's ending names its highest atoms, or an ionic crystal's highest cation, which needn't make up its whole outer plane."], "work_of_adhesion_J_per_m2": 0.52, "work_to_part_J_per_m2": 0.52, "work_to_part_before_sides_relax_J_per_m2": 0.59, "work_to_part_by_PET_MAD_J_per_m2": 0.22, "given_back_as_sides_relax_J_per_m2": {"film": 0.02, "ceramic": 0.06}, "contact_angle_degrees": 83, "metal_surface_energy_J_per_m2": 0.46, "ceramic_surface_energy_mean_of_both_faces_J_per_m2": 1.41, "first_layer_above_highest_ceramic_atom_angstrom": 2.33, "first_layer_to_nearest_ceramic_atom": {"Cd–La": {"least_angstrom": 3.58, "mean_angstrom": 4.21, "film_atoms": 15, "film_atoms_near_the_least": 3, "near_means_within_angstrom": 0.35}, "Cd–O": {"least_angstrom": 2.36, "mean_angstrom": 3.3, "film_atoms": 15, "film_atoms_near_the_least": 3, "near_means_within_angstrom": 0.35}, "Cd–Si": {"least_angstrom": 3.47, "mean_angstrom": 4.18, "film_atoms": 15, "film_atoms_near_the_least": 7, "near_means_within_angstrom": 0.35}}, "in_the_top_angstrom_of_a_cell_of_the_bare_face": "4 O and 1 Si", "area_angstrom2": 123.8, "film_principal_strains": [0.0473, 0.0327], "angle_as_laid_between_film_shortest_in_plane_bond_and_face_shortest_repeat_degrees": 11.0, "k_mesh": [3, 2, 1], "electron_barrier_with_HSE06_edges_eV": 2.21, "ceramic_HSE06_gap_on_its_mesh_eV": 6.28, "barrier_range_over_the_middle_atoms_eV": 0.75, "barrier_definition": "The bulk's HSE06 conduction edge, lined up on the electrostatic potential at the slab's middle atoms, less the slab's r²SCAN+rVV10 Fermi level. The range is the span of those atoms' line-ups. That span is between single sites of a thin, relaxed slab, and isn't the mean's error. In 173 test designs the innermost atoms alone moved the mean by at most about 0.25 eV.", "bulk_HSE06_and_r2SCAN_edges_seconds_on_16_CPUs": 377, "crystals": ["La₂SiO₅ is indexed in P21/c, with a = 9.288 Å, b = 7.463 Å, c = 7.031 Å, β = 108.5°, as DFT relaxed it. It started from the Materials Project's entry mp-5152, which PET-MAD relaxed first."], "structure_relaxed_by_PET_MAD": {"cell_angstrom": [[-2.953, 8.806, 0.0], [-14.063, 0.0, 0.0], [0.0, 0.0, 35.808]], "elements": ["La", "La", "O", "O", "O", "O", "La", "La", "O", "O", "O", "O", "La", "La", "O", "O", "O", "O", "La", "La", "Si", "Si", "O", "O", "O", "O", "O", "O", "O", "O", "Si", "Si", "La", "La", "O", "O", "O", "O", "La", "La", "O", "O", "O", "O", "La", "La", "O", "O", "O", "O", "La", "La", "Si", "Si", "O", "O", "O", "O", "O", "O", "O", "O", "Si", "Si", "La", "La", "O", "O", "O", "O", "La", "La", "O", "O", "O", "O", "La", "La", "O", "O", "O", "O", "La", "La", "Si", "Si", "O", "O", "O", "O", "O", "O", "O", "O", "Si", "Si", "La", "La", "O", "O", "O", "O", "La", "La", "O", "O", "O", "O", "La", "La", "O", "O", "O", "O", "La", "La", "Si", "Si", "O", "O", "O", "O", "O", "O", "O", "O", "Si", "Si", "Cd", "Cd", "Cd", "Cd", "Cd", "Cd", "Cd", "Cd", "Cd", "Cd", "Cd", "Cd", "Cd", "Cd", "Cd", "Cd", "Cd", "Cd", "Cd", "Cd", "Cd", "Cd", "Cd", "Cd", "Cd", "Cd", "Cd", "Cd", "Cd", "Cd", "Cd", "Cd", "Cd", "Cd", "Cd", "Cd", "Cd", "Cd", "Cd", "Cd", "Cd", "Cd", "Cd", "Cd", "Cd", "Cd", "Cd", "Cd", "Cd", "Cd", "Cd", "Cd", "Cd", "Cd", "Cd", "Cd", "Cd", "Cd", "Cd", "Cd"], "positions_angstrom": [[-6.801, 4.058, 5.5], [-13.832, 4.058, 5.5], [-4.48, 3.244, 5.532], [-11.511, 3.244, 5.532], [-15.733, 5.214, 5.526], [-8.702, 5.214, 5.526], [-4.678, 1.111, 5.811], [-11.709, 1.111, 5.811], [-5.837, 8.275, 6.487], [-12.868, 8.275, 6.487], [-6.888, 1.628, 5.527], [-13.919, 1.628, 5.527], [-1.074, 1.136, 7.429], [-8.105, 1.136, 7.429], [-5.528, 5.578, 7.096], [-12.559, 5.578, 7.096], [-7.852, 3.433, 7.473], [-14.883, 3.433, 7.473], [-3.097, 4.529, 7.015], [-10.128, 4.529, 7.015], [-5.576, 7.134, 7.601], [-12.607, 7.134, 7.601], [-3.28, 1.999, 7.805], [-10.312, 1.999, 7.805], [-5.646, 1.006, 8.055], [-12.678, 1.006, 8.055], [-4.171, 7.541, 8.376], [-11.202, 7.541, 8.376], [-6.714, 7.122, 8.813], [-13.745, 7.122, 8.813], [-4.465, 1.809, 8.922], [-11.496, 1.809, 8.922], [-6.926, 4.657, 9.191], [-13.957, 4.657, 9.191], [-2.157, 5.478, 9.228], [-9.189, 5.478, 9.228], [-4.848, 3.332, 9.354], [-11.879, 3.332, 9.354], [-8.979, 7.829, 9.542], [-16.01, 7.829, 9.542], [-0.716, 0.836, 10.131], [-7.747, 0.836, 10.131], [-4.158, 0.88, 10.206], [-11.19, 0.88, 10.206], [-5.475, 7.848, 10.911], [-12.507, 7.848, 10.911], [-8.116, 3.371, 11.02], [-15.148, 3.371, 11.02], [-5.642, 5.478, 11.103], [-12.673, 5.478, 11.103], [-3.41, 4.504, 10.999], [-10.441, 4.504, 10.999], [-0.902, 1.794, 11.424], [-7.934, 1.794, 11.424], [-3.276, 7.014, 11.508], [-10.307, 7.014, 11.508], [-7.834, 7.628, 11.762], [-14.865, 7.628, 11.762], [-2.159, 1.211, 12.289], [-9.19, 1.211, 12.289], [-6.705, 1.808, 12.521], [-13.736, 1.808, 12.521], [-9.089, 7.032, 12.609], [-16.12, 7.032, 12.609], [-6.555, 4.361, 12.983], [-13.587, 4.357, 12.973], [-4.303, 3.409, 12.992], [-11.329, 3.411, 12.992], [-1.865, 5.478, 13.05], [-8.894, 5.477, 13.048], [-4.476, 1.015, 13.059], [-11.505, 1.02, 13.054], [-5.994, 7.906, 13.957], [-12.992, 7.914, 13.925], [-9.392, 7.964, 13.88], [-16.426, 7.966, 13.879], [-0.935, 1.176, 14.716], [-7.972, 1.17, 14.709], [-5.197, 5.498, 14.858], [-12.23, 5.498, 14.841], [-7.781, 3.542, 14.813], [-14.827, 3.542, 14.789], [-3.06, 4.208, 14.846], [-10.079, 4.211, 14.846], [-5.556, 7.048, 15.24], [-12.579, 7.052, 15.211], [-3.151, 1.753, 15.417], [-10.183, 1.754, 15.402], [-5.602, 1.233, 15.272], [-12.622, 1.239, 15.257], [-4.367, 7.835, 16.063], [-11.388, 7.826, 16.047], [-6.72, 6.878, 16.404], [-13.754, 6.904, 16.366], [-4.494, 1.712, 16.343], [-11.525, 1.73, 16.335], [-6.761, 4.419, 16.95], [-13.793, 4.432, 16.909], [-2.183, 5.251, 16.843], [-9.214, 5.253, 16.858], [-4.571, 3.207, 16.959], [-11.568, 3.226, 16.96], [-8.976, 7.526, 16.264], [-16.023, 7.517, 16.251], [-14.433, 1.958, 17.098], [-7.506, 1.892, 17.139], [-4.596, 0.573, 17.538], [-11.621, 0.587, 17.532], [-5.256, 7.907, 18.484], [-12.317, 7.911, 18.428], [-7.896, 3.691, 18.964], [-14.884, 3.73, 18.925], [-5.015, 5.606, 18.461], [-12.06, 5.64, 18.435], [-3.251, 4.328, 18.729], [-10.292, 4.409, 18.742], [-14.694, 2.123, 18.693], [-7.698, 2.084, 18.74], [-2.646, 8.047, 18.44], [-9.62, 7.987, 18.486], [-7.293, 8.374, 19.838], [-14.386, 8.285, 19.782], [-1.932, 1.341, 19.199], [-8.972, 1.285, 19.32], [-6.241, 1.596, 19.441], [-13.25, 1.617, 19.439], [-5.504, 0.219, 18.966], [-12.559, 0.224, 18.933], [-16.712, 13.59, 22.151], [-14.72, 7.728, 22.043], [-16.735, 5.404, 22.248], [-15.808, 10.69, 22.203], [-17.802, 8.298, 22.231], [-19.752, 5.953, 22.168], [-18.818, 11.248, 22.125], [-20.819, 8.901, 22.09], [-22.835, 6.515, 22.242], [-21.76, 11.863, 22.278], [-23.826, 9.52, 22.41], [-25.783, 7.122, 22.245], [-24.739, 12.512, 22.075], [-26.685, 10.131, 21.788], [-27.8, 12.941, 22.314], [-13.436, 6.595, 24.852], [-14.379, 9.512, 24.703], [-16.412, 7.188, 24.864], [-15.4, 12.424, 24.917], [-17.428, 10.099, 24.874], [-19.446, 7.755, 24.873], [-18.39, 13.038, 24.881], [-20.422, 10.683, 24.885], [-22.431, 8.321, 24.861], [-21.394, 13.644, 24.892], [-23.437, 11.31, 24.907], [-25.492, 8.938, 24.926], [-21.463, 5.401, 24.894], [-26.44, 11.844, 24.866], [-24.498, 5.984, 24.9], [-16.732, 13.61, 27.522], [-14.763, 7.739, 27.522], [-16.788, 5.391, 27.522], [-15.747, 10.674, 27.522], [-17.773, 8.326, 27.522], [-19.798, 5.978, 27.522], [-18.757, 11.262, 27.522], [-20.782, 8.913, 27.522], [-22.807, 6.565, 27.522], [-21.766, 11.849, 27.522], [-23.791, 9.5, 27.522], [-25.816, 7.152, 27.522], [-24.776, 12.436, 27.522], [-26.801, 10.087, 27.522], [-27.785, 13.023, 27.522], [-13.432, 6.565, 30.308], [-14.416, 9.5, 30.308], [-16.441, 7.152, 30.308], [-15.4, 12.436, 30.308], [-17.426, 10.087, 30.308], [-19.451, 7.739, 30.308], [-18.41, 13.023, 30.308], [-20.435, 10.674, 30.308], [-22.46, 8.326, 30.308], [-21.419, 13.61, 30.308], [-23.444, 11.262, 30.308], [-25.47, 8.913, 30.308], [-21.476, 5.391, 30.308], [-26.454, 11.849, 30.308], [-24.485, 5.978, 30.308]]}, "structure_relaxed_by_DFT": {"cell_angstrom": [[-2.953, 8.806, 0.0], [-14.063, 0.0, 0.0], [0.0, 0.0, 35.808]], "elements": ["La", "La", "O", "O", "O", "O", "La", "La", "O", "O", "O", "O", "La", "La", "O", "O", "O", "O", "La", "La", "Si", "Si", "O", "O", "O", "O", "O", "O", "O", "O", "Si", "Si", "La", "La", "O", "O", "O", "O", "La", "La", "O", "O", "O", "O", "La", "La", "O", "O", "O", "O", "La", "La", "Si", "Si", "O", "O", "O", "O", "O", "O", "O", "O", "Si", "Si", "La", "La", "O", "O", "O", "O", "La", "La", "O", "O", "O", "O", "La", "La", "O", "O", "O", "O", "La", "La", "Si", "Si", "O", "O", "O", "O", "O", "O", "O", "O", "Si", "Si", "La", "La", "O", "O", "O", "O", "La", "La", "O", "O", "O", "O", "La", "La", "O", "O", "O", "O", "La", "La", "Si", "Si", "O", "O", "O", "O", "O", "O", "O", "O", "Si", "Si", "Cd", "Cd", "Cd", "Cd", "Cd", "Cd", "Cd", "Cd", "Cd", "Cd", "Cd", "Cd", "Cd", "Cd", "Cd", "Cd", "Cd", "Cd", "Cd", "Cd", "Cd", "Cd", "Cd", "Cd", "Cd", "Cd", "Cd", "Cd", "Cd", "Cd", "Cd", "Cd", "Cd", "Cd", "Cd", "Cd", "Cd", "Cd", "Cd", "Cd", "Cd", "Cd", "Cd", "Cd", "Cd", "Cd", "Cd", "Cd", "Cd", "Cd", "Cd", "Cd", "Cd", "Cd", "Cd", "Cd", "Cd", "Cd", "Cd", "Cd"], "positions_angstrom": [[-6.801, 4.058, 5.5], [-13.832, 4.058, 5.5], [-4.48, 3.244, 5.532], [-11.511, 3.244, 5.532], [-15.733, 5.214, 5.526], [-8.702, 5.214, 5.526], [-4.678, 1.111, 5.811], [-11.709, 1.111, 5.811], [-5.837, 8.275, 6.487], [-12.868, 8.275, 6.487], [-6.888, 1.628, 5.527], [-13.919, 1.628, 5.527], [-1.074, 1.136, 7.429], [-8.105, 1.136, 7.429], [-5.528, 5.578, 7.096], [-12.559, 5.578, 7.096], [-7.852, 3.433, 7.473], [-14.883, 3.433, 7.473], [-3.097, 4.529, 7.015], [-10.128, 4.529, 7.015], [-5.576, 7.134, 7.601], [-12.607, 7.134, 7.601], [-3.28, 1.999, 7.805], [-10.312, 1.999, 7.805], [-5.646, 1.006, 8.055], [-12.678, 1.006, 8.055], [-4.171, 7.541, 8.376], [-11.202, 7.541, 8.376], [-6.714, 7.122, 8.813], [-13.745, 7.122, 8.813], [-4.465, 1.809, 8.922], [-11.496, 1.809, 8.922], [-6.926, 4.657, 9.191], [-13.957, 4.657, 9.191], [-2.157, 5.478, 9.228], [-9.189, 5.478, 9.228], [-4.848, 3.332, 9.354], [-11.879, 3.332, 9.354], [-8.979, 7.829, 9.542], [-16.01, 7.829, 9.542], [-0.716, 0.836, 10.131], [-7.747, 0.836, 10.131], [-4.158, 0.88, 10.206], [-11.19, 0.88, 10.206], [-5.475, 7.848, 10.911], [-12.507, 7.848, 10.911], [-8.116, 3.371, 11.02], [-15.148, 3.371, 11.02], [-5.642, 5.478, 11.103], [-12.673, 5.478, 11.103], [-3.41, 4.504, 10.999], [-10.441, 4.504, 10.999], [-0.902, 1.794, 11.424], [-7.934, 1.794, 11.424], [-3.276, 7.014, 11.508], [-10.307, 7.014, 11.508], [-7.834, 7.628, 11.762], [-14.865, 7.628, 11.762], [-2.159, 1.211, 12.289], [-9.19, 1.211, 12.289], [-6.705, 1.808, 12.521], [-13.736, 1.808, 12.521], [-9.089, 7.032, 12.609], [-16.12, 7.032, 12.609], [-6.56, 4.35, 12.984], [-13.592, 4.348, 12.976], [-4.297, 3.41, 12.965], [-11.325, 3.411, 12.963], [-1.868, 5.476, 13.052], [-8.898, 5.476, 13.052], [-4.48, 1.008, 13.075], [-11.507, 1.011, 13.066], [-5.957, 7.904, 13.904], [-12.958, 7.908, 13.883], [-9.37, 7.976, 13.88], [-16.408, 7.974, 13.878], [-0.942, 1.165, 14.705], [-7.978, 1.16, 14.708], [-5.19, 5.486, 14.831], [-12.221, 5.484, 14.822], [-7.787, 3.544, 14.801], [-14.829, 3.544, 14.782], [-3.063, 4.194, 14.859], [-10.086, 4.195, 14.86], [-5.554, 7.044, 15.201], [-12.577, 7.044, 15.184], [-3.164, 1.736, 15.4], [-10.196, 1.737, 15.383], [-5.615, 1.233, 15.26], [-12.637, 1.226, 15.238], [-4.372, 7.831, 16.037], [-11.393, 7.818, 16.033], [-6.733, 6.874, 16.346], [-13.767, 6.891, 16.318], [-4.506, 1.704, 16.334], [-11.539, 1.707, 16.317], [-6.759, 4.429, 16.947], [-13.788, 4.436, 16.909], [-2.159, 5.245, 16.819], [-9.179, 5.241, 16.829], [-4.572, 3.202, 16.944], [-11.594, 3.209, 16.92], [-8.979, 7.509, 16.253], [-16.023, 7.503, 16.242], [-14.451, 1.949, 17.08], [-7.507, 1.915, 17.119], [-4.606, 0.564, 17.528], [-11.626, 0.571, 17.516], [-5.271, 7.919, 18.482], [-12.31, 7.9, 18.456], [-7.861, 3.699, 18.971], [-14.868, 3.722, 18.918], [-5.019, 5.612, 18.421], [-12.062, 5.623, 18.395], [-3.244, 4.339, 18.744], [-10.291, 4.354, 18.73], [-14.698, 2.112, 18.677], [-7.705, 2.088, 18.72], [-2.653, 8.03, 18.429], [-9.646, 7.985, 18.458], [-7.314, 8.348, 19.812], [-14.386, 8.275, 19.761], [-1.941, 1.34, 19.192], [-9.009, 1.318, 19.275], [-6.264, 1.576, 19.436], [-13.254, 1.606, 19.417], [-5.526, 0.205, 18.949], [-12.564, 0.21, 18.917], [-16.72, 13.581, 22.06], [-14.732, 7.701, 22.026], [-16.75, 5.403, 22.238], [-15.766, 10.682, 22.151], [-17.781, 8.299, 22.242], [-19.773, 5.954, 22.16], [-18.782, 11.203, 22.116], [-20.794, 8.906, 22.053], [-22.83, 6.549, 22.185], [-21.739, 11.848, 22.205], [-23.82, 9.526, 22.332], [-25.78, 7.172, 22.22], [-24.735, 12.486, 22.063], [-26.72, 10.139, 21.796], [-27.784, 12.984, 22.273], [-13.433, 6.597, 24.776], [-14.374, 9.528, 24.678], [-16.416, 7.191, 24.833], [-15.403, 12.447, 24.83], [-17.412, 10.104, 24.842], [-19.446, 7.761, 24.828], [-18.39, 13.031, 24.804], [-20.414, 10.687, 24.834], [-22.433, 8.338, 24.796], [-21.403, 13.634, 24.818], [-23.436, 11.291, 24.843], [-25.485, 8.944, 24.867], [-21.473, 5.399, 24.821], [-26.433, 11.847, 24.814], [-24.493, 5.996, 24.834], [-16.733, 13.61, 27.42], [-14.764, 7.739, 27.42], [-16.79, 5.391, 27.42], [-15.748, 10.674, 27.42], [-17.774, 8.326, 27.42], [-19.799, 5.978, 27.42], [-18.758, 11.261, 27.42], [-20.783, 8.913, 27.42], [-22.808, 6.565, 27.42], [-21.767, 11.848, 27.42], [-23.792, 9.5, 27.42], [-25.818, 7.152, 27.42], [-24.777, 12.436, 27.42], [-26.802, 10.087, 27.42], [-27.786, 13.023, 27.42], [-13.433, 6.565, 30.206], [-14.417, 9.5, 30.206], [-16.442, 7.152, 30.206], [-15.402, 12.436, 30.206], [-17.427, 10.087, 30.206], [-19.452, 7.739, 30.206], [-18.411, 13.023, 30.206], [-20.436, 10.674, 30.206], [-22.461, 8.326, 30.206], [-21.42, 13.61, 30.206], [-23.445, 11.261, 30.206], [-25.471, 8.913, 30.206], [-21.477, 5.391, 30.206], [-26.455, 11.848, 30.206], [-24.486, 5.978, 30.206]]}, "run_times": ["search of a film's placings with PET-MAD (188 atoms): 135 s on 16 vCPUs (AMD EPYC).", "r²SCAN+rVV10 relaxation of a slab, 5 runs (60 to 188 atoms): 143 to 957 s each on 16 vCPUs (AMD EPYC, Intel Xeon).", "r²SCAN+rVV10 levels of a slab (188 atoms): 423 s on 16 vCPUs (AMD EPYC)."]}